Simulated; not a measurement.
{"material": "amorphous Si₃N₄", "defect": "Li in place of Si", "method": "These results are calculated by density functional theory, in the hybrid HSE06 unless a key names another functional. The film is modelled by 6 periodic cells, with no surface, which were chosen from 32 for a low energy, a wide gap and few dangling bonds. First learned NEP potentials quenched them from the melt at about 20 K/ps and a chosen density, with springs against gas molecules, and the learned PET-MAD-S 1.6 annealed those. r²SCAN then aged each by keeping whichever of over 100 local disturbances lowered it, and r²SCAN+rVV10 relaxed it to zero stress. Plain r²SCAN then relaxed its atoms once more. Each site is a random Si atom of a cell. The film only relaxes about the defect, and isn't melted or annealed with it, so an impurity that was there during growth may be bonded otherwise. Our plane-wave PAW DFT code relaxed each charge at fixed volume and spin, first in r²SCAN (500 eV) from distorted starts and from the neighbouring charges' structures, and then in HSE06 (450 eV) from the best of those, at Γ. Spin–orbit coupling and zero-point motion are left out. Charged cells have Kumagai and Oba's correction, and vertical levels that of Gake et al., both in our own code, with the film's dielectric constants from perturbation theory in r²SCAN, at Γ in one to three of its cells.", "known_error": "In our tests, mostly on vacancies, H and main-group guests in oxides and nitrides, a site's thermodynamic level in HSE06 moved by 0.05 eV in VASP at the same structures (root mean square), by 0.2 in a cell four times as large, and by 0.2 with 60% more starts, which moved a mean of six sites by 0.1. Most hardly moved, and a few by 1 eV or more. Those starts moved HSE06's vertical levels by 0.4 eV, and formation energies in both HSE06 and r²SCAN by 0.2, apart from two sites in Si₃N₄. Where we compared them, HSE06's gaps of such cells lay from about 1.5 eV under measured ones (SiO₂ and AlN) to about 1 over (Nb₂O₅), so whether a level near an edge is in a real film's gap isn't settled.", "check_against_measurements": "We found no measured level of an identified defect in an amorphous nitride. In HSE06, eleven vertical levels in amorphous oxides were 0.9 eV from measured absorption, photoemission and detrapping energies (root mean square), which misses our bar of 0.6, though an absorption also has the attraction that these leave out. The error in a change was 1.2 eV, against 2.1 for predicting none. HSE06's thermodynamic levels in two silicate glasses failed against redox potentials in melts: under 80% of pairs were in order, and changes were worse than predicting none. A melt compensates each charge and these cells don't, and the errors follow the defect's charge, by about 1 eV for each unit.", "definitions": "A level is the Fermi level at which two relaxed charges are equal in energy, whatever barrier lies between them. A vertical level keeps the atoms of its first charge, and has no attraction between electron and hole. Each method's edges are its own highest filled and lowest empty levels of the same cell with nothing added. They can be tail states, and they and the film's own traps can lie on the miscoordinated atoms that a fast quench leaves. U is the level at which a charge gains an electron less that at which it loses one. It is given only at sites where every carrier is on or beside the defect, and the spin on the Li changes in both steps with no bond between anions made or broken, so its mean needn't be the difference of the mean levels. A carrier counts as spread if under about half of it lies in a sphere of 15 atoms' volume. So small a cell can't hold a shallow, hydrogen-like state. A state with no unpaired electron is spin-restricted. Each method has its own state of each charge, which is the lowest that it found, except that one with a spread carrier has to be 0.7 eV lower to count, and one with a carrier trapped elsewhere 0.5 eV. Charges that weren't tried can be lower, as the film itself can trap further carriers. A bond is any contact within 0.45 Å of the covalent radii's sum that no third atom bridges at over 80°. Formation energies have the Fermi level at the method's own valence edge, and exchange atoms with bcc Li and Si. They leave out what the glass itself gained, where undoing the defect shows a gain. If the Li held all the change, its formal valence would be the charge plus 4. An atom's spin or share is that in its Voronoi cell.", "charges_tried": ["−1", "−2", "−3"], "site": "1 of 6", "place_angstrom": [5.87, 5.29, 7.54], "bonds_of_the_Si_that_was_there_in_r2scan": "N at 1.72, N at 1.72, N at 1.73, N at 1.75 Å", "the_host_cells_atoms_by_number_of_bonds_in_r2scan": {"N": {"2": 2, "3": 59, "4": 3}, "Si": {"4": 47, "5": 1}}, "structure_before_relaxing_made_from_the_r2scan_host": {"lattice_angstrom": [[10.575, -0.064, 0.261], [-0.064, 10.598, 0.263], [0.263, 0.264, 11.013]], "positions_angstrom": {"N1": [5.86, 10.84, 11.1], "N2": [1.04, 10.21, 10.11], "N3": [1.37, 6.85, 0.72], "N4": [6.43, 2.37, 1.78], "N5": [6.8, 9.66, 8.43], "N6": [8.39, 6.2, 10.45], "N7": [9.11, 1.7, 3.11], "N8": [3.41, 5.21, 10.64], "N9": [2.42, 2.71, 6.55], "N10": [6.67, 8.37, 11.04], "N11": [2.14, 8.82, 8.37], "N12": [4.31, 4.57, 7.54], "N13": [10.57, 7.93, 3.21], "N14": [2.46, 6.14, 8.75], "N15": [5.8, 4.85, 0.33], "N16": [7.61, 4.13, 3.67], "N17": [10.26, 10.36, 1.89], "N18": [6.0, 1.8, 7.98], "N19": [4.03, 0.7, 6.29], "N20": [7.78, 2.88, 6.27], "N21": [1.61, 2.52, 3.01], "N22": [7.38, 2.46, 10.07], "N23": [0.66, 5.0, 5.82], "N24": [8.38, 9.47, 3.97], "N25": [6.26, 0.21, 5.34], "N26": [8.85, 6.24, 7.53], "N27": [10.48, 2.3, 5.57], "N28": [8.78, 1.52, 8.12], "N29": [8.35, 6.68, 4.36], "N30": [3.2, 0.76, 8.81], "N31": [2.04, 1.33, 0.42], "N32": [7.31, 10.53, 1.84], "N33": [10.16, 8.44, 5.83], "N34": [1.06, 0.19, 6.83], "N35": [1.49, 5.61, 3.24], "N36": [4.04, 6.52, 1.69], "N37": [0.43, 5.0, 10.42], "N38": [5.37, 7.15, 4.33], "N39": [10.44, 2.09, 10.45], "N40": [3.53, 3.65, 1.97], "N41": [6.86, 6.54, 2.11], "N42": [10.54, 3.8, 8.13], "N43": [7.3, 8.27, 6.18], "N44": [0.49, 6.99, 7.58], "N45": [6.46, 5.39, 5.93], "N46": [9.54, 5.72, 2.01], "N47": [3.12, 4.54, 4.73], "N48": [3.68, 8.89, 10.78], "N49": [2.29, 3.32, 9.22], "N50": [8.63, 10.54, 10.34], "N51": [7.07, 4.43, 8.45], "N52": [9.64, 9.11, 8.41], "N53": [4.94, 8.86, 2.1], "N54": [4.69, 2.59, 10.42], "N55": [8.99, 0.14, 5.95], "N56": [4.15, 0.78, 2.23], "N57": [5.3, 2.98, 5.49], "N58": [2.66, 7.0, 5.89], "N59": [3.76, 9.32, 4.57], "N60": [6.28, 6.78, 8.38], "N61": [2.3, 9.06, 2.24], "N62": [4.75, 8.52, 6.75], "N63": [8.3, 3.71, 0.99], "N64": [0.56, 10.64, 4.13], "Si65": [5.8, 1.62, 9.67], "Si66": [0.72, 9.53, 2.73], "Si67": [7.63, 9.87, 5.49], "Si68": [2.42, 4.09, 3.21], "Si69": [3.72, 9.75, 2.94], "Si70": [4.95, 8.96, 0.35], "Si71": [2.12, 7.3, 7.59], "Si72": [2.7, 9.78, 9.67], "Si73": [0.77, 0.85, 11.01], "Si74": [4.17, 4.9, 0.93], "Si75": [7.39, 2.81, 8.03], "Si76": [10.58, 10.13, 5.98], "Si77": [6.89, 6.89, 5.23], "Si78": [8.92, 1.62, 9.87], "Si79": [9.34, 8.07, 4.35], "Si80": [0.84, 3.38, 6.35], "Si81": [9.26, 5.02, 0.46], "Si82": [10.4, 5.42, 7.49], "Si83": [5.35, 7.23, 2.63], "Si84": [7.79, 5.95, 8.82], "Si85": [7.97, 2.89, 2.5], "Si86": [0.63, 3.56, 9.45], "Si87": [6.81, 3.87, 5.22], "Si88": [6.26, 8.34, 7.6], "Si89": [1.91, 5.74, 4.95], "Si90": [9.7, 7.76, 7.34], "Si91": [5.56, 1.5, 6.33], "Si92": [8.32, 10.19, 8.65], "Si93": [6.71, 3.36, 0.37], "Si94": [8.81, 0.06, 2.5], "Si95": [3.34, 4.7, 8.97], "Si96": [7.46, 9.94, 11.36], "Si97": [8.1, 5.7, 3.0], "Si98": [3.16, 2.06, 9.98], "Si99": [0.45, 6.52, 2.19], "Si100": [6.74, 6.39, 0.4], "Si101": [1.89, 6.0, 10.43], "Si102": [9.05, 1.78, 6.37], "Si103": [2.88, 2.01, 1.82], "Si104": [3.81, 3.69, 6.05], "Si105": [0.2, 1.76, 3.68], "Si106": [4.66, 10.0, 5.84], "Si107": [2.61, 1.06, 7.12], "Si108": [0.65, 9.73, 8.48], "Si109": [2.79, 7.73, 1.17], "Si110": [4.08, 7.78, 5.33], "Si111": [5.81, 0.81, 1.54], "Li112": [5.87, 5.29, 7.54]}}, "gap_in_hse06_ev": 4.44, "gap_in_r2scan_ev": 3.48, "levels": [{"charges": "−1/−2", "above_valence_edge_in_hse06_ev": 1.5, "below_conduction_edge_in_hse06_ev": 2.94, "above_valence_edge_in_r2scan_ev": 0.6, "notes_on_hse06": ["Here the spin changes on the atoms beside the Li, and hardly on the Li itself."]}, {"charges": "−2/−3", "above_valence_edge_in_hse06_ev": 1.87, "below_conduction_edge_in_hse06_ev": 2.57, "above_valence_edge_in_r2scan_ev": 1.34, "notes_on_hse06": ["Here the spin changes on the atoms beside the Li, and hardly on the Li itself."]}], "vertical_levels": [{"from_charge": "−2", "to_charge": "−3", "above_valence_edge_in_hse06_ev": 3.21, "below_conduction_edge_in_hse06_ev": 1.23}, {"from_charge": "−3", "to_charge": "−2", "above_valence_edge_in_hse06_ev": 0.97, "below_conduction_edge_in_hse06_ev": 3.47}], "states_in_hse06": [{"charge": "−1", "unpaired_electrons": 0, "carriers": "on or beside the defect", "lowest_of_the_charges_tried_at_fermi_levels": "below 1.50 eV", "formation_energy_in_r2scan_ev": 6.35, "correction_included_in_hse06_ev": 0.3, "bonds_of_the_added_Li": "N at 1.80, N at 1.91, N at 1.97, N at 2.00 Å", "new_bonds_between_anions": ["N45–N51 at 1.55 Å"], "other_minima": [{"uncorrected_energy_over_this_in_hse06_ev": 0.06, "unpaired_electrons": 2}], "unpaired_electrons_tried_in_either_method": [0, 2], "starts": {"HSE06": 3, "r²SCAN": 18}, "largest_force_ev_per_angstrom": 0.019, "relaxed_positions_of_atoms_that_moved_over_0.15_angstrom": {"N5": [6.8, 9.83, 8.37], "N6": [8.35, 6.07, 10.37], "N12": [4.1, 4.46, 7.51], "N20": [7.63, 2.62, 6.11], "N22": [7.36, 2.68, 9.9], "N38": [5.5, 6.91, 4.48], "N45": [6.84, 5.15, 6.32], "N51": [7.16, 4.6, 7.73], "N59": [3.88, 9.2, 4.59], "N60": [6.38, 7.01, 8.64], "Si75": [7.32, 2.87, 7.87], "Si77": [7.07, 6.73, 5.48], "Si84": [7.73, 6.04, 8.68], "Si110": [4.2, 7.67, 5.41], "Li112": [5.47, 5.62, 7.7]}}, {"charge": "−2", "unpaired_electrons": 1, "carriers": "on or beside the defect", "lowest_of_the_charges_tried_at_fermi_levels": "above 1.50 eV and below 1.87 eV", "formation_energy_in_r2scan_ev": 6.95, "correction_included_in_hse06_ev": 1.07, "bonds_of_the_added_Li": "N at 1.83, N at 1.88, N at 1.97, N at 2.19 Å", "atoms_with_most_spin": [{"atom": "N51", "spin": 0.76, "from_the_added_atom_angstrom": 2.2, "bonds": "Si at 1.67, Si at 1.72, Li at 2.19 Å"}, {"atom": "N22", "spin": 0.11, "from_the_added_atom_angstrom": 4.2, "bonds": "Si at 1.77, Si at 1.79, Si at 1.82, Si at 2.18 Å"}], "other_minima": [{"uncorrected_energy_over_this_in_hse06_ev": 0.22, "unpaired_electrons": 1}], "unpaired_electrons_tried_in_either_method": [1], "starts": {"HSE06": 3, "r²SCAN": 12}, "largest_force_ev_per_angstrom": 0.029, "relaxed_positions_of_atoms_that_moved_over_0.15_angstrom": {"N12": [4.14, 4.46, 7.53], "N51": [7.41, 4.36, 8.51], "N60": [6.42, 6.95, 8.64], "Li112": [5.7, 5.42, 7.63]}}, {"charge": "−3", "unpaired_electrons": 0, "lowest_of_the_charges_tried_at_fermi_levels": "above 1.87 eV", "formation_energy_in_r2scan_ev": 8.28, "correction_included_in_hse06_ev": 2.05, "bonds_of_the_added_Li": "N at 1.84, N at 1.87, N at 1.93 Å", "unpaired_electrons_tried_in_either_method": [0], "starts": {"HSE06": 3, "r²SCAN": 9}, "largest_force_ev_per_angstrom": 0.037, "relaxed_positions_of_atoms_that_moved_over_0.15_angstrom": {"N4": [6.41, 2.48, 1.61], "N6": [8.47, 6.36, 10.51], "N12": [4.15, 4.45, 7.53], "N22": [7.36, 2.22, 10.11], "N51": [7.45, 4.32, 9.06], "N60": [6.43, 6.94, 8.61], "Si85": [7.89, 2.95, 2.37], "Si93": [6.82, 3.51, -0.03], "Si111": [5.79, 0.94, 1.45], "Li112": [5.7, 5.44, 7.62]}}]}